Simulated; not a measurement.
{"formula": "Ba8Sn4S15", "space_group": "Pca2_1", "property": "relaxed structure and ground state", "method": {"name": "revPBE+D3", "program": "dft", "in_general": "The crystal is relaxed with density functional theory in a plane-wave PAW code, using revPBE+D3, with spin. That is revPBE, a GGA functional, with the D3(BJ) correction for dispersion forces. DFT starts from a learned potential's guess (PET-MAD or PET-OMat) where that lies near the starting structure, and from the starting structure too where the guess goes far. A few collinear magnetic orders are tried wherever a moment survives, and the relaxation keeps the starting symmetry unless such an order lowers it. All this is at 0 K, for perfectly ordered crystals, without zero-point energy, spin–orbit coupling or a Hubbard U."}, "values": {"volume_Å3_per_atom": 28.1, "density_g_per_cm3": 4.5, "formation_energy_eV_per_atom": -1.582, "band_gap_eV": 1.98, "least_direct_gap_eV": 2.0, "magnetic_order": "none"}, "structure": {"cell": {"a": 28.541, "b": 8.408, "c": 25.292}, "sites": [["Ba", "4a", 0.0112, 0.155, 0], ["Ba", "4a", 0.0199, 0.5533, 0.1418], ["Ba", "4a", 0.021, 0.066, 0.3113], ["Ba", "4a", 0.0228, 0.3519, 0.4636], ["Ba", "4a", 0.1064, 0.7469, 0.3744], ["Ba", "4a", 0.1184, 0.8049, 0.7208], ["Ba", "4a", 0.1241, 0.4156, 0.9072], ["Ba", "4a", 0.1267, 0.3017, 0.7208], ["Ba", "4a", 0.1328, 0.9063, 0.1943], ["Ba", "4a", 0.1314, 0.9425, 0.5396], ["Ba", "4a", 0.1386, 0.3949, 0.2537], ["Ba", "4a", 0.1392, 0.7505, 0.0365], ["Ba", "4a", 0.2222, 0.562, 0.4539], ["Ba", "4a", 0.2249, 0.0792, 0.9893], ["Ba", "4a", 0.2428, 0.4425, 0.1229], ["Ba", "4a", 0.2484, 0.9491, 0.3214], ["Sn", "4a", 0.0036, 0.0572, 0.1522], ["Sn", "4a", 0.0056, 0.5624, 0.3054], ["Sn", "4a", 0.1188, 0.3166, 0.0729], ["Sn", "4a", 0.121, 0.9092, 0.8891], ["Sn", "4a", 0.1254, 0.4283, 0.5622], ["Sn", "4a", 0.1451, 0.1754, 0.4027], ["Sn", "4a", 0.2365, 0.4346, 0.8084], ["Sn", "4a", 0.2421, 0.9197, 0.6373], ["S", "4a", 0.0213, 0.2606, 0.8737], ["S", "4a", 0.0413, 0.0715, 0.7197], ["S", "4a", 0.0445, 0.7612, 0.6035], ["S", "4a", 0.0437, 0.5451, 0.7389], ["S", "4a", 0.05, 0.8955, 0.0933], ["S", "4a", 0.0561, 0.7337, 0.8774], ["S", "4a", 0.0591, 0.4902, 0.0171], ["S", "4a", 0.0619, 0.2087, 0.1994], ["S", "4a", 0.0633, 0.3944, 0.3489], ["S", "4a", 0.0619, 0.2522, 0.5789], ["S", "4a", 0.0657, 0.0301, 0.4368], ["S", "4a", 0.0646, 0.7107, 0.256], ["S", "4a", 0.1047, 0.6031, 0.4887], ["S", "4a", 0.1129, 0.075, 0.9675], ["S", "4a", 0.1352, 0.5493, 0.1401], ["S", "4a", 0.1383, 0.0505, 0.3084], ["S", "4a", 0.1434, 0.0556, 0.8121], ["S", "4a", 0.1548, 0.5628, 0.6386], ["S", "4a", 0.1621, 0.5603, 0.7997], ["S", "4a", 0.1684, 0.0501, 0.648], ["S", "4a", 0.1851, 0.4216, 0.0138], ["S", "4a", 0.1889, 0.765, 0.9214], ["S", "4a", 0.1897, 0.9256, 0.4318], ["S", "4a", 0.191, 0.2798, 0.5275], ["S", "4a", 0.1921, 0.0901, 0.1123], ["S", "4a", 0.1985, 0.6081, 0.3301], ["S", "4a", 0.2337, 0.2763, 0.8881], ["S", "4a", 0.2374, 0.7563, 0.2108], ["S", "4a", 0.2415, 0.7698, 0.555], ["S", "4a", 0.2456, 0.2618, 0.2361]], "relaxed_in": "revPBE+D3", "starting_structure": "a measured one from the Crystallography Open Database", "before_relaxation": {"space_group": "Pca2_1", "cell": {"a": 28.715, "b": 8.508, "c": 25.367}, "sites": [["Ba", "4a", 0.0126, 0.155, 0], ["Ba", "4a", 0.0182, 0.5545, 0.1428], ["Ba", "4a", 0.0201, 0.0617, 0.3128], ["Ba", "4a", 0.0239, 0.3533, 0.4631], ["Ba", "4a", 0.1069, 0.7438, 0.3759], ["Ba", "4a", 0.1172, 0.7947, 0.7213], ["Ba", "4a", 0.1237, 0.4208, 0.9069], ["Ba", "4a", 0.1281, 0.292, 0.7212], ["Ba", "4a", 0.1313, 0.9082, 0.1941], ["Ba", "4a", 0.1314, 0.9448, 0.5412], ["Ba", "4a", 0.1374, 0.394, 0.2546], ["Ba", "4a", 0.1377, 0.7536, 0.0368], ["Ba", "4a", 0.2237, 0.5648, 0.4554], ["Ba", "4a", 0.225, 0.084, 0.9904], ["Ba", "4a", 0.242, 0.4481, 0.1246], ["Ba", "4a", 0.248, 0.9487, 0.3218], ["Sn", "4a", 0.0038, 0.0591, 0.1528], ["Sn", "4a", 0.0069, 0.5638, 0.306], ["Sn", "4a", 0.1179, 0.3267, 0.0725], ["Sn", "4a", 0.122, 0.9118, 0.8902], ["Sn", "4a", 0.1266, 0.4293, 0.5622], ["Sn", "4a", 0.1437, 0.1656, 0.403], ["Sn", "4a", 0.2374, 0.4333, 0.8101], ["Sn", "4a", 0.2435, 0.9207, 0.6379], ["S", "4a", 0.019, 0.2703, 0.8754], ["S", "4a", 0.0418, 0.0651, 0.7185], ["S", "4a", 0.0433, 0.7652, 0.6038], ["S", "4a", 0.0449, 0.5318, 0.7425], ["S", "4a", 0.049, 0.8962, 0.0959], ["S", "4a", 0.0572, 0.7427, 0.8804], ["S", "4a", 0.0585, 0.493, 0.0175], ["S", "4a", 0.0601, 0.207, 0.201], ["S", "4a", 0.0618, 0.3917, 0.348], ["S", "4a", 0.0639, 0.257, 0.5784], ["S", "4a", 0.0655, 0.0273, 0.4373], ["S", "4a", 0.0646, 0.71, 0.2578], ["S", "4a", 0.1063, 0.6027, 0.4906], ["S", "4a", 0.114, 0.0793, 0.9661], ["S", "4a", 0.1334, 0.5503, 0.1401], ["S", "4a", 0.1372, 0.0476, 0.3097], ["S", "4a", 0.143, 0.0451, 0.8121], ["S", "4a", 0.154, 0.5554, 0.6393], ["S", "4a", 0.1642, 0.5537, 0.7987], ["S", "4a", 0.1698, 0.037, 0.6505], ["S", "4a", 0.1839, 0.4257, 0.015], ["S", "4a", 0.1883, 0.7699, 0.9224], ["S", "4a", 0.1893, 0.9266, 0.4327], ["S", "4a", 0.1919, 0.2851, 0.5299], ["S", "4a", 0.1932, 0.0919, 0.1142], ["S", "4a", 0.199, 0.6047, 0.3312], ["S", "4a", 0.2326, 0.2789, 0.8884], ["S", "4a", 0.235, 0.7611, 0.2101], ["S", "4a", 0.2425, 0.7746, 0.5566], ["S", "4a", 0.2443, 0.267, 0.2382]]}}, "measured": ["The calculation began from the structure of COD 4001863 (Luo et al., Chemistry of Materials, 2014, doi:10.1021/cm403369m)."], "notes_on_the_results": {"notes": ["Relaxed Ba₈Sn₄S₁₅: space group Pca2_1, 216 atoms in the primitive cell, 28.10 Å³ per atom, 4.50 g/cm³", "Neighbours: Ba1 has 7 S (6 at 3.09 to 3.40 and 1 at 3.89 Å) and 2 Sn at 3.83 and 3.94 Å [1 more S at 4.48 Å]. Ba2 and Ba3 have 8 S at 3.14 to 3.53 Å [1 more S at 4.11 to 4.18 Å]. Ba4 has 6 S at 3.01 to 3.23 Å [distorted BaS₆ trigonal prism]. Ba5 and Ba13 have 8 S at 3.08 to 3.64 Å. Ba6 has 7 S (6 at 3.09 to 3.21 and 1 at 3.66 Å) [1 more S at 4.14 Å]. Ba7 has 9 S at 3.17 to 3.90 Å. Ba8 has 8 S (6 at 3.05 to 3.16 and 2 at 3.68 to 4.06 Å) and 1 Sn at 4.00 Å. Ba9 and Ba11 have 7 S at 2.99 to 3.48 Å. Ba10, Ba12, Ba15 and Ba16 have 8 S at 3.07 to 3.76 Å [more S from 4.11 Å]. Ba14 has 8 S at 3.06 to 3.32 Å. Sn1, Sn2, Sn4, Sn5, Sn7 and Sn8 have 4 S at 2.37 to 2.44 Å [SnS₄, with angles of 94 to 124°]. Sn3 has 4 S (3 at 2.57 to 2.65 and 1 at 3.00 Å) [SnS₄, all to one side, with angles of 84 to 167°; 1 more S at 3.36 Å]. Sn6 has 4 S (3 at 2.56 to 2.71 and 1 at 3.27 Å) [SnS₃ trigonal pyramid; 2 more S at 3.53 to 3.58 Å]. S1, S3, S5, S8, S14, S24, S27 and S30 have 1 Sn at 2.39 to 2.44 Å and 4 Ba at 3.02 to 3.68 Å. S2, S4, S6, S18, S19, S20 and S28 have 1 Sn at 2.37 to 2.39 Å and 3 Ba at 3.05 to 3.45 Å. S7, S11, S12, S15, S16, S21, S22, S23 and S29 have 1 Sn at 2.43 to 2.71 Å and 5 Ba at 2.99 to 3.53 Å. S9 has 2 Sn at 2.43 and 3.27 Å and 4 Ba at 3.14 to 3.27 Å. S10 and S17 have 1 Sn at 2.38 to 2.39 Å and 4 Ba (3 at 3.14 to 3.42 and 1 at 3.90 to 4.06 Å). S13 has 1 Sn at 2.44 Å and 5 Ba at 3.14 to 3.89 Å. S25 has 2 Sn at 2.44 and 3.00 Å and 4 Ba (3 at 3.09 to 3.31 and 1 at 3.76 Å). S26 has 1 Sn at 2.42 Å and 4 Ba at 3.09 to 3.23 Å. The shortest Ba–Sn distance is 3.70 Å and Ba–Ba 3.88 Å.", "Formation energy: −1.582 eV per atom, from bcc Ba (space group Im-3m), white Sn (space group I4_1/amd; revPBE+D3 puts this form 96 meV per atom lower than grey Sn) and orthorhombic S₈ (space group Fddd).", "Magnetism: no moments survive from a start with parallel spins.", "Band gap (revPBE+D3): 1.98 eV, indirect, from the zone-boundary point k = (0, 0.5, 0) to Γ. The least direct gap is 2.00 eV, at a point near k = (0, 0.1, 0). Here k is in the reciprocal axes of the conventional cell."]}, "run_times": {"this_calculation": ["The learned potential PET-MAD, first guess at the structure, which DFT may not use (216 atoms): 28 s on 4 vCPUs (Intel Xeon).", "revPBE+D3 single point, 2 runs (216 atoms): 5.2 min (3 k-points, spin-polarised) and 6.1 min (8 k-points) on 16 vCPUs (Intel Xeon).", "revPBE+D3 relaxation (216 atoms, 3 k-points, 8 steps): 6.0 min on 16 vCPUs (Intel Xeon).", "revPBE+D3 single point with band energies, 3 runs (216 atoms, 3 k-points): from 11 min (bands at 7 k-points) to 22 min (bands at 15 k-points) on 16 vCPUs (Intel Xeon), summing to 48 min.", "s-dftd3, D3 dispersion energies at several volumes (216 atoms): 1 s on 4 vCPUs (AMD EPYC).", "Together these used 17 vCPU-hours."]}}